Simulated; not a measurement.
{"formula": "Cs2GeCl6", "space_group": "Fm-3m", "property": "surface energy and band edges", "of": {"face": "(3 3 1)", "termination": "2 Cl, with CsCl at 1.04 Å beneath it as cut"}, "method": {"name": "r²SCAN+rVV10 on a slab, with HSE06 for the band edges that are marked so", "program": "dft", "known_error": "In our tests on ten faces, ionisation energies were on average 0.4 eV off in HSE06 and 0.8 in r²SCAN, and up to 1.1 and 1.7 too low (MgO), and seven faces' affinities 0.3 and 0.4 eV off on average, and up to 0.9 and 1.2; the surface energy is untested."}, "notes": ["The band edges are the crystal's own, and leave out the face's states in the gap.", "The cut isn't flat, but goes round some atoms.", "The cut breaks 16.0 Cs–Cl (3.59 Å) bonds per nm², for the two new faces together.", "The slab is bare and stoichiometric. A learned potential (PET-OMat) chose its cut and starting positions, from which r²SCAN+rVV10 relaxed it, with its middle held. A reconstruction may have been missed.", "The remaining notes are on the crystal's structure and ground state.", "The gap of a halide in r²SCAN+rVV10 is typically 25 to 35% too narrow, by our tests."], "structure": {"cell": {"a": 10.147}, "sites": [["Cs", "8c", 0.25, 0.25, 0.25], ["Ge", "4a", 0, 0, 0], ["Cl", "24e", 0.2281, 0, 0]], "relaxed_in": "r²SCAN+rVV10", "starting_structure": "a measured one from the Crystallography Open Database", "slab": {"atoms": 72, "thickness_A": 18.6, "surface_cell": {"a": 7.18, "b": 16.04, "gamma": 77.1}}}, "values": {"surface_energy_J_per_m2": 0.21, "ionisation_energy_eV": 7.28, "electron_affinity_eV": 4.76, "ionisation_energy_hse06_eV": 7.89, "electron_affinity_hse06_eV": 4.42, "gap_at_face_eV": 2.27, "filled_surface_states_above_valence_top_eV": 0.25, "tensile_surface_stress_averaged_over_directions_N_per_m": 0.0, "outer_atoms_move_out_from_slab_middle_A": {"Cl": -0.03}}, "ground_state": {"method": "r²SCAN+rVV10", "program": "dft", "energy_above_hull_meV_per_atom": 0, "magnetic_order": "none"}, "run_times": {"this_property": ["The learned potential PET-OMat, first guess at the structure, which DFT may not use (9 atoms): 13 s on 4 vCPUs (AMD EPYC).", "The learned potential PET-OMat, screening and relaxations of candidate slabs, 3 runs (at most 128 atoms): from 41 s (1 face) to 4.0 min (8 faces) on 16 vCPUs, summing to 5.6 min.", "r²SCAN+rVV10 relaxation in a fixed cell, 6 runs (cell with vacuum): from 17 s (27 atoms, 6 k-points, 4 steps) to 81 s (72 atoms, 3 k-points, 4 steps) on 16 vCPUs (Intel Xeon), summing to 3.8 min.", "r²SCAN+rVV10 single point, 7 runs: from 8 s (9 atoms, 45 k-points) to 42 s (27 atoms, 6 k-points, cell with vacuum) on 4 vCPUs (Intel Xeon), summing to 2.7 min.", "r²SCAN+rVV10 single point, 5 runs (cell with vacuum): from 11 s (36 atoms, 9 k-points) to 86 s (72 atoms, 9 k-points) on 16 vCPUs (Intel Xeon), summing to 2.8 min.", "r²SCAN+rVV10 single point with band energies, 3 runs (cell with vacuum): from 17 s (36 atoms, 9 k-points, bands at 7 k-points) to 1.9 min (72 atoms, 9 k-points, bands at 15 k-points) on 16 vCPUs (Intel Xeon), summing to 3.0 min.", "r²SCAN+rVV10 single point with band energies, 2 runs (9 atoms, bands at 1 k-point): 6 s (3×3×3 k-mesh) and 7 s (4×4×4 k-mesh) on 4 vCPUs (Intel Xeon).", "HSE06 single point (9 atoms, 4×4×4 k-mesh): 8 s on 16 vCPUs (AMD EPYC).", "HSE06 single point, 3 runs (cell with vacuum): from 20 s (27 atoms, 4 k-points) to 1.8 min (45 atoms, 2 k-points) on 16 vCPUs (Intel Xeon), summing to 2.7 min.", "Together these used 5.0 vCPU-hours.", "These runs were for 3 cuts of its faces together."]}}